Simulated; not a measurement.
{"formula": "Y2Ag3Au2", "space_group": "Cmmm", "property": "optical response and colour of a metal", "method": {"name": "r²SCAN", "program": "dft", "known_error": "In our tests on 21 metals, its reflectance near 633 nm missed the measured one by 4 percentage points in the median, but by 19 to 28 in copper, TiN and AuAl₂, and in an earlier test by 38 in VN."}, "notes": ["The spectrum is that of independent particles, without local fields or spin–orbit coupling. The free electrons' damping isn't calculated, but taken as 0.1 eV. The transitions between bands are smeared by 0.1 eV, and their lifetimes, which would smooth peaks and dips, are left out.", "A reflectance is a flat surface's at normal incidence, and the colour is that of its mirror reflection in daylight. They and ε are means over polarisations. The film is free-standing and has that mean ε, and the sunlight is AM1.5G. The sphere is far smaller than the wavelength, and a value for a range is a mean over photon energy.", "r²SCAN puts the filled d bands of Ag and Au too high, so any transitions from them begin too low, in a true metal by some tenths of an eV.", "The lowest plasmon is taken as the first energy at which ε₁ rises through zero with an ε₂ under 2, or under 5 if that zero is sharp. The strongest peak of energy loss can lie far higher. Over 8 eV ε₁ often grazes zero, so the plasmon can be many eV wide, and another zero could have counted. Its energy hasn't been tested against measurement."], "structure": {"cell": {"a": 4.045, "b": 20.487, "c": 3.611}, "sites": [["Y", "4i", 0, 0.1506, 0], ["Ag", "2a", 0, 0, 0], ["Ag", "4j", 0, 0.4344, 0.5], ["Au", "4j", 0, 0.2952, 0.5]], "relaxed_in": "r²SCAN", "starting_structure": "a calculated one from the Alexandria database"}, "values": {"unscreened_plasma_energy_of_free_electrons_eV": 4.55, "least_unscreened_plasma_energy_over_polarisations_eV": 4.3, "polarisation_of_plasmon_and_onset": "none, as they are those of the mean ε", "lowest_plasmon_eV": 10.8, "interband_onset_eV": null, "reflectance_percent": {"450 nm": 52, "550 nm": 58, "633 nm": 58, "650 nm": 58}, "permittivity_at_633_nm": {"ε1": -5.0, "ε2": 17}, "interband_ε2": {"0.5 eV": 49, "0.75 eV": 34, "1 eV": 24, "1.25 eV": 23, "1.5 eV": 22, "2 eV": 17, "3 eV": 9.2, "5 eV": 6.3}, "plasmonic_quality_−ε1/ε2_at_633_nm": 0.29, "colour_CIELAB": {"L*": 81, "a*": -2, "b*": 6, "C*": 6}, "sunlight_absorbed_by_an_opaque_piece_percent": 40, "daylight_through_a_10_nm_film_percent": 30, "width_of_hyperbolic_range_eV": 0.0, "absorption_of_a_small_sphere_in_water_um2_per_um3": {"400 to 700 nm": 23, "700 to 1350 nm": 6.2}, "mean_interband_ε2_from_800_to_2500_nm": 29}, "ground_state": {"method": "r²SCAN", "program": "dft", "energy_above_hull_meV_per_atom": 83, "magnetic_order": "none"}, "notes_on_the_results": {"notes": ["The free electrons' plasma energy is 4.55 eV (4.7 along a, 4.6 along b and 4.3 along c). The mean ε₁ first rises through zero at 4.02 eV, but with an ε₂ of 5.5 that is too damped to count as a plasmon. The lowest zero that is sharp, or has little loss, is the plasmon at 10.80 eV.", "Up to 8 eV, the mean ε₂ of the transitions between bands has a local peak of 6.8 at 4.6 eV. It is already over 1 at 0.3 eV, the lowest energy that is looked at, so no onset is given. A clear window, in which it stays under 1 just above the plasmon, is looked for only where the plasmon lies under 5 eV.", "At 633 nm, by axis, ε is −2.6 + 19i along a, −11 + 17i along b and −1.1 + 16i along c. Depending on the polarisation, it reflects 56% along a, 67% along b and 51% along c, a contrast of 15 points by the unrounded values.", "Between 0.5 and 5 eV, a small sphere of it in water absorbs with its most prominent peak at 3.96 eV, where its cross-section for each volume is 57 μm² per μm³ and ε is −0.90 + 5.8i for the polarisation that absorbs most. By 5 eV that cross-section has risen further, to 70. The sphere's plasmon needs ε₁ near −3.5 and a small ε₂.", "From 4.50 eV to 5.59 eV, ε₁ is negative for one polarisation and positive for another, and that is the widest of several such stretches. But to count as hyperbolic it has to be larger in size than ε₂ in both, and no such range is 0.05 eV wide. Within that stretch it comes nearest at 5.22 eV, where ε is −1.0 + 5.8i along a, 1.0 + 5.5i along b and −0.96 + 5.2i along c."]}, "run_times": {"this_property": ["r²SCAN single point with independent-particle optics (7 atoms, 480 k-points, 114 bands, k·p interpolation between the k-points): 2.5 min on 4 vCPUs (Intel Xeon)."]}}